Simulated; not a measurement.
{"formula": "BaSr2As4", "space_group": "Fdd2", "property": "infrared spectrum", "method": {"name": "r²SCAN+rVV10, from the harmonic vibrations at Γ and the Born charges, with the response to a field in r²SCAN", "program": "dft", "known_error": "In our tests of r²SCAN on 200 measured infrared and Raman lines of 41 crystals, half of the frequencies were within 1.6% and nine in ten within 7%, soft ones worst, but no intensity was compared with a measurement."}, "notes": ["By symmetry, the optical modes are 10A2, seen in Raman spectra alone; and 9A1 + 10B1 + 10B2, seen in both Raman and infrared spectra.", "Only a few kinds of bond are examined in naming a mode's motion, so it may also stretch others.", "The lines are at their harmonic, transverse frequencies. Stability away from Γ wasn't calculated. Intensities are areas, averaged over directions and for a mole of the formula as it's written. A relative one has the largest as 100, and is null where symmetry forbids the line. Brackets give the direction of the field that is absorbed. Only the main shares of the kinetic energy are given."], "caution": "Some of these results are doubtful; see the notes after them.", "values": {"infrared_active_lines": 29, "strongest_line_cm-1": 153, "its_intensity_km_per_mol": 192, "total_intensity_km_per_mol": 1220, "highest_polar_longitudinal_frequency_cm-1": 243, "lines": [{"frequency_cm-1": 56, "symmetry": "B2 (∥ b)", "relative_intensity": 3, "raman_active": true, "kinetic_energy": "As 57%, Ba 34%"}, {"frequency_cm-1": 58, "symmetry": "A2", "relative_intensity": null, "raman_active": true, "kinetic_energy": "As 56%, Ba 25%, Sr 18%"}, {"frequency_cm-1": 68, "symmetry": "B1 (∥ a)", "relative_intensity": 0, "raman_active": true, "kinetic_energy": "As 47%, Sr 28%, Ba 25%"}, {"frequency_cm-1": 71, "symmetry": "B1 (∥ a)", "relative_intensity": 12, "raman_active": true, "kinetic_energy": "Ba 53%, As 30%, Sr 17%"}, {"frequency_cm-1": 73, "symmetry": "B2 (∥ b)", "relative_intensity": 0, "raman_active": true, "kinetic_energy": "Ba 55%, Sr 36%"}, {"frequency_cm-1": 74, "symmetry": "A2", "relative_intensity": null, "raman_active": true, "kinetic_energy": "Sr 64%, As 23%"}, {"frequency_cm-1": 81, "symmetry": "A1 (∥ c)", "relative_intensity": 11, "raman_active": true, "kinetic_energy": "Sr 53%, As 45%"}, {"frequency_cm-1": 85, "symmetry": "B1 (∥ a)", "relative_intensity": 0, "raman_active": true, "kinetic_energy": "As 48%, Ba 32%, Sr 20%"}, {"frequency_cm-1": 86, "symmetry": "B2 (∥ b)", "relative_intensity": 14, "raman_active": true, "kinetic_energy": "As 83%", "motion": "turns As₄ groups"}, {"frequency_cm-1": 92, "symmetry": "A1 (∥ c)", "relative_intensity": 15, "raman_active": true, "kinetic_energy": "As 47%, Sr 47%"}, {"frequency_cm-1": 92, "symmetry": "B2 (∥ b)", "relative_intensity": 2, "raman_active": true, "kinetic_energy": "Sr 55%, As 26%, Ba 19%"}, {"frequency_cm-1": 96, "symmetry": "A2", "relative_intensity": null, "raman_active": true, "kinetic_energy": "Sr 64%, As 32%"}, {"frequency_cm-1": 98, "symmetry": "A1 (∥ c)", "relative_intensity": 2, "raman_active": true, "kinetic_energy": "Sr 75%, As 22%"}, {"frequency_cm-1": 99, "symmetry": "B1 (∥ a)", "relative_intensity": 2, "raman_active": true, "kinetic_energy": "Sr 48%, Ba 30%, As 22%"}, {"frequency_cm-1": 100, "symmetry": "B2 (∥ b)", "relative_intensity": 12, "raman_active": true, "kinetic_energy": "As 74%, Sr 16%"}, {"frequency_cm-1": 101, "symmetry": "B1 (∥ a)", "relative_intensity": 22, "raman_active": true, "kinetic_energy": "As 68%, Sr 21%"}, {"frequency_cm-1": 117, "symmetry": "A1 (∥ c)", "relative_intensity": 13, "raman_active": true, "kinetic_energy": "As 64%, Ba 27%"}, {"frequency_cm-1": 117, "symmetry": "A2", "relative_intensity": null, "raman_active": true, "kinetic_energy": "As 79%, Ba 21%", "motion": "bends As₄ groups"}, {"frequency_cm-1": 118, "symmetry": "B1 (∥ a)", "relative_intensity": 67, "raman_active": true, "kinetic_energy": "As 60%, Sr 38%"}, {"frequency_cm-1": 121, "symmetry": "A2", "relative_intensity": null, "raman_active": true, "kinetic_energy": "As 70%, Sr 22%"}, {"frequency_cm-1": 122, "symmetry": "B2 (∥ b)", "relative_intensity": 16, "raman_active": true, "kinetic_energy": "As 48%, Sr 28%, Ba 24%"}, {"frequency_cm-1": 126, "symmetry": "A1 (∥ c)", "relative_intensity": 7, "raman_active": true, "kinetic_energy": "As 54%, Sr 24%, Ba 22%"}, {"frequency_cm-1": 128, "symmetry": "B1 (∥ a)", "relative_intensity": 85, "raman_active": true, "kinetic_energy": "Sr 57%, As 37%"}, {"frequency_cm-1": 133, "symmetry": "A2", "relative_intensity": null, "raman_active": true, "kinetic_energy": "As 79%"}, {"frequency_cm-1": 136, "symmetry": "B2 (∥ b)", "relative_intensity": 0, "raman_active": true, "kinetic_energy": "Sr 58%, As 35%"}, {"frequency_cm-1": 139, "symmetry": "A1 (∥ c)", "relative_intensity": 87, "raman_active": true, "kinetic_energy": "As 66%, Sr 29%"}, {"frequency_cm-1": 141, "symmetry": "A2", "relative_intensity": null, "raman_active": true, "kinetic_energy": "Sr 93%"}, {"frequency_cm-1": 141, "symmetry": "B1 (∥ a)", "relative_intensity": 0, "raman_active": true, "kinetic_energy": "As 73%, Ba 15%"}, {"frequency_cm-1": 148, "symmetry": "B2 (∥ b)", "relative_intensity": 52, "raman_active": true, "kinetic_energy": "As 62%, Sr 24%"}, {"frequency_cm-1": 148, "symmetry": "B1 (∥ a)", "relative_intensity": 2, "raman_active": true, "kinetic_energy": "As 68%, Sr 28%"}, {"frequency_cm-1": 150, "symmetry": "A1 (∥ c)", "relative_intensity": 32, "raman_active": true, "kinetic_energy": "As 68%, Sr 20%"}, {"frequency_cm-1": 153, "symmetry": "B2 (∥ b)", "relative_intensity": 100, "raman_active": true, "kinetic_energy": "As 57%, Sr 42%"}, {"frequency_cm-1": 157, "symmetry": "A2", "relative_intensity": null, "raman_active": true, "kinetic_energy": "As 60%, Sr 29%"}, {"frequency_cm-1": 169, "symmetry": "A2", "relative_intensity": null, "raman_active": true, "kinetic_energy": "As 96%", "motion": "stretches As–As"}, {"frequency_cm-1": 172, "symmetry": "A1 (∥ c)", "relative_intensity": 0, "raman_active": true, "kinetic_energy": "As 88%", "motion": "stretches As–As"}, {"frequency_cm-1": 234, "symmetry": "B2 (∥ b)", "relative_intensity": 26, "raman_active": true, "kinetic_energy": "As 98%", "motion": "stretches As–As"}, {"frequency_cm-1": 236, "symmetry": "A2", "relative_intensity": null, "raman_active": true, "kinetic_energy": "As 99%", "motion": "stretches As–As"}, {"frequency_cm-1": 239, "symmetry": "A1 (∥ c)", "relative_intensity": 7, "raman_active": true, "kinetic_energy": "As 97%", "motion": "stretches As–As"}, {"frequency_cm-1": 239, "symmetry": "B1 (∥ a)", "relative_intensity": 44, "raman_active": true, "kinetic_energy": "As 97%", "motion": "stretches As–As"}]}, "structure": {"cell": {"a": 14.885, "b": 18.065, "c": 6.208}, "sites": [["Ba", "8a", 0, 0, 0], ["Sr", "16b", 0.0024, 0.166, 0.4804], ["As", "16b", 0.0819, 0.3278, 0.5015], ["As", "16b", 0.087, 0.4971, 1.0029]], "relaxed_in": "r²SCAN+rVV10", "starting_structure": "a calculated one, made by putting other elements into a structure from the Materials Project or the Crystallography Open Database and relaxing it with the learned potential PET-OMat"}, "ground_state": {"method": "r²SCAN+rVV10", "program": "dft", "energy_above_hull_meV_per_atom": 12, "magnetic_order": "none"}, "notes_on_the_results": {"notes": ["The second strongest line, at 139 cm⁻¹, is 87% as strong as the strongest, so a small error could make them change places.", "The Born charges, as means over directions and each element's atoms, are 2.37 for Ba, 2.36 for Sr and −1.77 for As. A line's dipole needn't follow from the mean Born charges, since their principal values run from 1.21 to 3.12 for Ba, from 1.72 to 2.79 for Sr and from −3.53 to 0.17 for As.", "The remaining notes are on the crystal's structure and ground state.", "At its size, the gap in r²SCAN+rVV10 is typically 20 to 40% too narrow, by our tests, and can be under half the real one."]}, "run_times": {"this_property": ["r²SCAN+rVV10 finite-difference Γ-point phonons with their ground state (14 atoms, 75 k-points): 1.8 min on 16 vCPUs (AMD EPYC).", "r²SCAN DFPT permittivity and Born charges with their ground state (14 atoms, 75 k-points, further k-points of its own for the field's response): 56 s on 16 vCPUs (AMD EPYC).", "Together these used 43 vCPU-minutes."]}}